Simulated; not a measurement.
{"formula": "ErPtAl", "space_group": "Pnma", "property": "surface energy and work function", "of": {"face": "(1 0 1)", "termination": "ErPt, with Er at 0.30 Å beneath it as cut"}, "method": {"name": "r²SCAN on a slab", "program": "our DFT code", "known_error": "In our r²SCAN tests, work functions were 0.2 eV too low on average and up to 0.7 (37 faces of 16 crystals), and five elements' mean surface energies within 21% of measurement; compounds' are untested."}, "notes": ["The surface stress is rough: in our test on one face of a metal, it went from 0.8 to 1.9 N/m with the mesh and the thickness.", "The cut breaks 13.3 Er–Al (3.22 to 3.25 Å), 13.3 Er–Er (3.56 Å), 13.3 Er–Pt (2.82 to 3.03 Å) and 4.4 Pt–Al (2.60 Å) bonds per nm², for the two new faces together.", "The slab is bare and stoichiometric. A learned potential (PET-OMat) chose its cut and starting positions, from which r²SCAN relaxed it. A reconstruction may have been missed, and no other thickness was tried.", "The values leave out spin–orbit coupling.", "The remaining notes are on the crystal's structure and ground state.", "Er is calculated as trivalent, with its 4f electrons held in the core, so their moment and levels are left out. Its PAW file is pslibrary's, regenerated with an added f projector that was set by agreement with VASP.", "The ground state's values with spin–orbit coupling are our DFT code's without it, plus the changes that VASP finds in r²SCAN, since our DFT code can't add it with our PAW files that hold 4f electrons in the core."], "caution": "The crystal's structure or ground state is in some doubt; see the notes after the results.", "values": {"surface_energy_J_per_m2": 1.44, "work_function_eV": 3.23, "tensile_surface_stress_averaged_over_directions_N_per_m": 2.1, "outer_atoms_move_out_from_slab_middle_A": {"Pt": -0.26, "Er": -0.08}}, "structure": {"cell": {"a": 6.803, "b": 4.381, "c": 7.688}, "sites": [["Er", "4c", 0.0292, 0.25, 0.1808], ["Pt", "4c", 0.27, 0.25, 0.8821], ["Al", "4c", 0.1435, 0.25, 0.5629]], "relaxed_in": "r²SCAN", "starting_structure": "a calculated one from the Materials Project", "slab": {"atoms": 36, "thickness_A": 15.3, "surface_cell": {"a": 4.38, "b": 10.27, "gamma": 90.0}}}, "ground_state": {"method": "r²SCAN", "program": "our DFT code", "energy_above_hull_meV_per_atom": 0, "magnetic_order_without_4f_moments": "none"}, "notes_on_the_results": {"notes": ["The remaining notes are on the crystal's structure and ground state.", "Learned potentials relaxed some other structures of this formula and put them higher, and DFT didn't calculate them, so one may still be lower."]}, "run_times": {"this_property": ["The learned potential PET-OMat, first guess at the structure, which DFT may not use (12 atoms): 9 s on 4 vCPUs (AMD EPYC).", "The learned potential PET-OMat, screening and relaxations of candidate slabs, 3 runs (at most 112 atoms): from 47 s (1 face) to 4.1 min (13 faces) on 16 vCPUs (AMD EPYC), summing to 6.2 min.", "Our DFT code, r²SCAN relaxation in a fixed cell, 3 runs (cell with vacuum): from 24 s (24 atoms, 45 k-points, 4 steps) to 54 s (36 atoms, 36 k-points, 5 steps) on 16 vCPUs (AMD EPYC), summing to 2.0 min.", "Our DFT code, r²SCAN single point, 6 runs: from 17 s (12 atoms, 936 k-points) to 79 s (36 atoms, 78 k-points, cell with vacuum) on 16 vCPUs (AMD EPYC), summing to 3.4 min.", "Together these used 3.1 vCPU-hours.", "These runs were for 3 cuts of its faces together."]}}